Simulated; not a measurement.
{"material": "amorphous Mg₀.₉Sc₀.₁O₁.₀₅ on 4H-SiC", "family": "amorphous insulators on GaN and silicon carbide", "design": {"channel": "4H-SiC", "host": "Mg", "guest": "Sc", "share": 0.1, "nitrogen": 0}, "what": "one cell of amorphous Mg₀.₉Sc₀.₁O₁.₀₅", "formula": "Mg56Sc6O65", "method": "Quenched from the melt with the learned potential PET-MAD, which also gave the vibrations, and relaxed with its cell in r²SCAN (our DFT code). The gap with vibrations is from one snapshot, so its difference from the gap at rest is noisy. A gap is at Γ. It passes over one filled level for every 20 anions, and up to as many empty ones that are spread over fewer than ten atoms. The optical permittivity is from r²SCAN in VASP.", "check_against_measurements": {"summary": "Barriers for holes were compared with 18 photoemission values from three groups, mostly of simple oxides on GaN. A change of insulator within one group's values was 0.63 eV off, against 1.03 eV for predicting no change, but among the metal oxides alone it was hardly better than predicting no change. Barriers for electrons failed the same check (1.6 eV off, no better than no change), and oxynitrides, the interface's own dipole and the other properties are unchecked.", "properties": {"barrier for holes": {"bar": "missed, with an error in a change of 0.63 eV, where 0.5 was allowed and predicting no change gives 1.03", "least_change_taken_as_resolved": "0.65 eV"}}, "failed": {"barrier for electrons": "an error in a change of 1.63 eV, against a bar of 0.50 and 1.60 for predicting no change"}}, "known_limit": "Against 12 measured cases on GaN and SiC, ten of this method's conduction edges were within about 0.8 eV, as often high as low. MgO's was about 3 eV too low, and that of an oxide of Al and Ti 1.5 eV too high. So a change in the barrier for electrons between insulators was no better than predicting none.", "caveats": ["By our own rule, a cell is partly crystallised if its cations' strongest Bragg peak is over half a perfect crystal's. Glassy ones have 0.15 to 0.4 of it, and some lie between.", "The hybrid's gaps of these glasses can miss those of real films by about 2 eV either way. Silica's is 9.9 eV against a measured 8.9 (Afanas'ev and Stesmans, 2000), and MgO's barriers on GaN are 2.3 eV for holes and 0.1 for electrons, against a measured 1.2 and 2.8 (Supardan and colleagues, 2019)."], "quench_ps": 14.4, "partly_crystallised": false, "density_g_cm3": 2.887, "optical_permittivity_zz": 2.969, "gap_ev": {"r2scan": 3.513, "hse06": 4.473, "dielectric_dependent_pbe0": 6.01, "dielectric_dependent_pbe0_with_vibrations": 5.9}, "cations": {"Mg": {"anions_around": 4.393, "median_bond_angstrom": 2.01}, "Sc": {"anions_around": 5.5, "median_bond_angstrom": 2.097}}, "largest_force_left_ev_angstrom": 0.026, "structure_from_learned_potential": {"lattice_angstrom": [[11.549, 0.0, 0.0], [0.0, 11.549, 0.0], [0.0, 0.0, 11.549]], "sites_fractional": [["O", 0.6467, 0.8812, 0.2538], ["O", 0.9006, 0.2083, 0.0576], ["Mg", 0.3452, 0.8509, 0.0225], ["O", 0.2575, 0.9834, 0.0936], ["O", 0.7185, 0.672, 0.0819], ["Mg", 0.803, 0.4581, 0.6231], ["O", 0.3401, 0.9454, 0.8634], ["Mg", 0.8972, 0.1895, 0.6002], ["O", 0.612, 0.5775, 0.8889], ["Mg", 0.7074, 0.0339, 0.2914], ["O", 0.3705, 0.2131, 0.4915], ["Mg", 0.203, 0.1858, 0.4277], ["O", 0.4619, 0.2001, 0.0561], ["Mg", 0.2971, 0.5379, 0.1728], ["O", 0.5984, 0.1122, 0.3954], ["Mg", 0.8247, 0.2559, 0.9092], ["O", 0.8386, 0.9566, 0.3851], ["Mg", 0.396, 0.8568, 0.532], ["Mg", 0.8633, 0.0458, 0.0533], ["O", 0.4282, 0.7821, 0.6925], ["Mg", 0.5053, 0.6585, 0.7797], ["Mg", 0.3491, 0.3586, 0.398], ["Mg", 0.1003, 0.9096, 0.1005], ["Mg", 0.3618, 0.3858, 0.6808], ["O", 0.6976, 0.0739, 0.125], ["Sc", 0.5507, 0.6468, 0.0393], ["Mg", 0.9363, 0.4454, 0.8107], ["Mg", 0.7396, 0.6503, 0.7943], ["O", 0.1439, 0.5864, 0.2359], ["Mg", 0.5809, 0.461, 0.5608], ["Mg", 0.6842, 0.2398, 0.7307], ["O", 0.6179, 0.6581, 0.3429], ["O", 0.0229, 0.7865, 0.5035], ["Sc", 0.7291, 0.796, 0.3859], ["O", 0.1325, 0.8351, 0.2548], ["O", 0.2239, 0.527, 0.0195], ["Sc", 0.6371, 0.9125, 0.0826], ["O", 0.9157, 0.8616, 0.7831], ["Mg", 0.2317, 0.7131, 0.3251], ["Mg", 0.2004, 0.0398, 0.9302], ["O", 0.4946, 0.8129, 0.0947], ["Mg", 0.8461, 0.7704, 0.1313], ["Mg", 0.965, 0.5979, 0.2504], ["O", 0.1466, 0.6984, 0.7352], ["Mg", 0.0141, 0.7419, 0.8503], ["Mg", 0.1089, 0.4261, 0.2815], ["O", 0.869, 0.2267, 0.4123], ["O", 0.1039, 0.3984, 0.8274], ["O", 0.8278, 0.0847, 0.8657], ["O", 0.5603, 0.5125, 0.1487], ["O", 0.9921, 0.0361, 0.2012], ["O", 0.6549, 0.7996, 0.7689], ["Mg", 0.4879, 0.8046, 0.2778], ["Mg", 0.1059, 0.0435, 0.5941], ["Mg", 0.7023, 0.5729, 0.2227], ["O", 0.1821, 0.3444, 0.3954], ["O", 0.8043, 0.8874, 0.0202], ["O", 0.8749, 0.7336, 0.295], ["O", 0.6005, 0.9834, 0.9183], ["Mg", 0.8526, 0.3949, 0.3744], ["O", 0.9447, 0.0304, 0.6314], ["Mg", 0.1267, 0.6559, 0.0711], ["O", 0.2228, 0.4555, 0.6068], ["Mg", 0.0838, 0.3961, 0.5229], ["Mg", 0.336, 0.5801, 0.5679], ["Mg", 0.9821, 0.025, 0.8063], ["O", 0.9683, 0.5085, 0.6327], ["Mg", 0.943, 0.636, 0.5094], ["Mg", 0.4618, 0.194, 0.6287], ["O", 0.6648, 0.5732, 0.6587], ["Mg", 0.6487, 0.7396, 0.6044], ["O", 0.3941, 0.7009, 0.9172], ["O", 0.5908, 0.8551, 0.5007], ["O", 0.2919, 0.1348, 0.2856], ["O", 0.8044, 0.7388, 0.5429], ["O", 0.1577, 0.7913, 0.9692], ["O", 0.2852, 0.7152, 0.4874], ["O", 0.8662, 0.4151, 0.9611], ["Mg", 0.2283, 0.9738, 0.3027], ["O", 0.4273, 0.4059, 0.944], ["Mg", 0.4302, 0.0919, 0.3764], ["Mg", 0.9042, 0.8698, 0.6015], ["Mg", 0.7028, 0.2294, 0.4594], ["Mg", 0.953, 0.0869, 0.3647], ["O", 0.3763, 0.6689, 0.2459], ["O", 0.4423, 0.485, 0.4724], ["O", 0.2414, 0.9228, 0.6241], ["Mg", 0.3256, 0.1357, 0.1265], ["Mg", 0.9892, 0.8582, 0.3514], ["O", 0.1102, 0.0417, 0.4214], ["Mg", 0.1223, 0.5315, 0.7142], ["O", 0.0668, 0.3432, 0.1423], ["O", 0.0746, 0.2333, 0.5886], ["Mg", 0.6164, 0.0161, 0.5437], ["O", 0.9628, 0.6597, 0.0826], ["O", 0.3848, 0.9215, 0.3668], ["O", 0.1448, 0.0827, 0.7713], ["Mg", 0.8417, 0.5746, 0.9998], ["Mg", 0.6082, 0.142, 0.9945], ["O", 0.2177, 0.2102, 0.9993], ["Mg", 0.9004, 0.3629, 0.1133], ["O", 0.332, 0.2289, 0.75], ["O", 0.8943, 0.6154, 0.8426], ["Mg", 0.5706, 0.4144, 0.8511], ["O", 0.7132, 0.1427, 0.603], ["Sc", 0.2858, 0.7891, 0.7979], ["Mg", 0.4764, 0.3675, 0.1086], ["Sc", 0.7647, 0.9242, 0.8526], ["Mg", 0.3695, 0.2504, 0.9185], ["Mg", 0.5107, 0.9159, 0.7861], ["Mg", 0.1516, 0.2522, 0.7397], ["Sc", 0.0585, 0.1636, 0.1017], ["Mg", 0.3111, 0.0426, 0.7206], ["O", 0.9868, 0.4981, 0.3993], ["O", 0.0383, 0.0247, 0.9813], ["Mg", 0.1646, 0.782, 0.5801], ["Mg", 0.3374, 0.5391, 0.8988], ["O", 0.4795, 0.0305, 0.6573], ["O", 0.836, 0.4712, 0.2218], ["O", 0.3788, 0.4105, 0.2406], ["Mg", 0.4824, 0.5508, 0.3135], ["O", 0.721, 0.3993, 0.4849], ["O", 0.8368, 0.3224, 0.7277], ["O", 0.5419, 0.338, 0.6808], ["O", 0.6527, 0.2693, 0.8938], ["O", 0.3922, 0.5409, 0.7348], ["Mg", 0.1472, 0.3786, 0.9934]]}, "structure_after_r2scan": {"lattice_angstrom": [[11.423, 0.299, -0.079], [0.299, 11.429, -0.109], [-0.079, -0.109, 11.775]], "sites_fractional": [["O", 0.6413, 0.8784, 0.2614], ["O", 0.8915, 0.2174, 0.0596], ["Mg", 0.3359, 0.8483, 0.0148], ["O", 0.2527, 0.9882, 0.0885], ["O", 0.7029, 0.6952, 0.08], ["Mg", 0.7919, 0.4565, 0.6263], ["O", 0.3409, 0.9344, 0.8595], ["Mg", 0.9022, 0.1916, 0.5957], ["O", 0.621, 0.5662, 0.8971], ["Mg", 0.7075, 0.0275, 0.2986], ["O", 0.3748, 0.201, 0.4916], ["Mg", 0.2066, 0.1877, 0.4336], ["O", 0.459, 0.2035, 0.0562], ["Mg", 0.293, 0.5408, 0.1786], ["O", 0.5971, 0.1092, 0.3989], ["Mg", 0.8219, 0.2587, 0.9135], ["O", 0.8494, 0.9527, 0.39], ["Mg", 0.3951, 0.8469, 0.5234], ["Mg", 0.864, 0.0513, 0.0802], ["O", 0.4697, 0.7801, 0.689], ["Mg", 0.5358, 0.6326, 0.7677], ["Mg", 0.3589, 0.3464, 0.3924], ["Mg", 0.0972, 0.9165, 0.0996], ["Mg", 0.3611, 0.3996, 0.7259], ["O", 0.6985, 0.0659, 0.1364], ["Sc", 0.5394, 0.6516, 0.0294], ["Mg", 0.9319, 0.4433, 0.8111], ["Mg", 0.837, 0.7232, 0.7266], ["O", 0.1362, 0.5847, 0.2451], ["Mg", 0.5722, 0.4568, 0.5627], ["Mg", 0.705, 0.1975, 0.746], ["O", 0.6126, 0.6526, 0.3366], ["O", 0.0229, 0.7784, 0.4921], ["Sc", 0.7131, 0.7823, 0.3864], ["O", 0.1271, 0.8383, 0.2524], ["O", 0.2245, 0.5297, 0.0271], ["Sc", 0.6422, 0.8962, 0.0897], ["O", 0.9262, 0.8602, 0.7891], ["Mg", 0.2245, 0.714, 0.3326], ["Mg", 0.1985, 0.0438, 0.9271], ["O", 0.4867, 0.8198, 0.0976], ["Mg", 0.8515, 0.7553, 0.1298], ["Mg", 0.9498, 0.577, 0.2519], ["O", 0.1552, 0.7065, 0.7379], ["Mg", 0.0374, 0.7513, 0.8623], ["Mg", 0.1137, 0.4205, 0.2838], ["O", 0.8692, 0.2208, 0.4167], ["O", 0.1015, 0.402, 0.8313], ["O", 0.8218, 0.092, 0.8454], ["O", 0.5496, 0.5167, 0.1353], ["O", 0.9984, 0.0501, 0.2003], ["O", 0.6879, 0.8189, 0.764], ["Mg", 0.4769, 0.8031, 0.2691], ["Mg", 0.116, 0.0488, 0.595], ["Mg", 0.6926, 0.5743, 0.2081], ["O", 0.1906, 0.3499, 0.4032], ["O", 0.8254, 0.8887, 0.0345], ["O", 0.867, 0.7239, 0.2949], ["O", 0.6085, 0.9751, 0.9329], ["Mg", 0.8443, 0.3876, 0.3762], ["O", 0.9558, 0.0288, 0.6277], ["Mg", 0.1069, 0.6487, 0.0844], ["O", 0.2176, 0.4494, 0.6269], ["Mg", 0.0849, 0.3976, 0.5264], ["Mg", 0.3233, 0.5632, 0.5645], ["Mg", 0.9841, 0.0267, 0.7982], ["O", 0.9582, 0.513, 0.6291], ["Mg", 0.9403, 0.631, 0.5009], ["Mg", 0.4557, 0.2045, 0.6357], ["O", 0.6538, 0.5779, 0.6518], ["Mg", 0.6356, 0.7499, 0.6147], ["O", 0.3965, 0.7045, 0.9203], ["O", 0.5879, 0.8579, 0.4979], ["O", 0.2915, 0.1365, 0.2837], ["O", 0.8051, 0.7439, 0.5555], ["O", 0.1398, 0.784, 0.9937], ["O", 0.2826, 0.71, 0.4943], ["O", 0.8472, 0.4225, 0.9499], ["Mg", 0.2228, 0.9772, 0.2999], ["O", 0.4174, 0.4056, 0.9183], ["Mg", 0.4301, 0.0821, 0.3755], ["Mg", 0.8954, 0.8964, 0.5513], ["Mg", 0.7017, 0.2243, 0.4635], ["Mg", 0.9618, 0.0847, 0.3632], ["O", 0.3689, 0.6698, 0.2516], ["O", 0.4382, 0.4801, 0.4653], ["O", 0.2564, 0.9159, 0.6263], ["Mg", 0.3252, 0.1375, 0.1267], ["Mg", 0.9846, 0.8403, 0.3416], ["O", 0.1193, 0.0439, 0.4259], ["Mg", 0.1073, 0.5412, 0.7213], ["O", 0.0635, 0.3522, 0.1388], ["O", 0.0791, 0.2341, 0.5855], ["Mg", 0.6108, 0.0186, 0.5495], ["O", 0.9423, 0.6182, 0.0855], ["O", 0.3781, 0.9159, 0.3667], ["O", 0.1474, 0.0865, 0.7693], ["Mg", 0.8043, 0.5886, 0.9605], ["Mg", 0.6091, 0.1357, 0.0061], ["O", 0.217, 0.2141, 0.9983], ["Mg", 0.8942, 0.384, 0.1017], ["O", 0.3303, 0.2289, 0.7546], ["O", 0.9191, 0.6224, 0.8362], ["Mg", 0.5807, 0.403, 0.8539], ["O", 0.7208, 0.134, 0.5988], ["Sc", 0.3182, 0.775, 0.7709], ["Mg", 0.4704, 0.3717, 0.0994], ["Sc", 0.778, 0.9276, 0.8685], ["Mg", 0.368, 0.2455, 0.9179], ["Mg", 0.5294, 0.917, 0.7924], ["Mg", 0.1539, 0.2594, 0.7352], ["Sc", 0.0573, 0.1721, 0.0953], ["Mg", 0.3192, 0.0404, 0.7261], ["O", 0.9806, 0.4887, 0.3986], ["O", 0.0352, 0.035, 0.9764], ["Mg", 0.1582, 0.7862, 0.5837], ["Mg", 0.3272, 0.5545, 0.9033], ["O", 0.4928, 0.0411, 0.6763], ["O", 0.8191, 0.4607, 0.2294], ["O", 0.3808, 0.4069, 0.2384], ["Mg", 0.4785, 0.5473, 0.315], ["O", 0.715, 0.3946, 0.488], ["O", 0.8359, 0.3183, 0.7272], ["O", 0.5314, 0.3492, 0.6882], ["O", 0.6494, 0.2542, 0.8981], ["O", 0.3774, 0.5711, 0.7361], ["Mg", 0.1471, 0.3848, 0.994]]}, "run_times": ["r²SCAN and HSE06 on the channel's crystal in our DFT code (8 atoms): 8 s on 16 vCPUs (Intel Xeon).", "melt, quench and vibrations of the glass with PET-MAD, 6 runs (127 atoms): 2,487 to 2,578 s each on 4 vCPUs (AMD EPYC).", "r²SCAN relaxation of the glass in our DFT code, 6 runs (127 atoms): 144 to 797 s each on 16 vCPUs (AMD EPYC).", "levels of the glass in our DFT code, once with HSE06 and twice with dielectric-dependent PBE0, 6 runs (127 atoms): 471 to 939 s each on 16 vCPUs (AMD EPYC, Intel Xeon).", "melt and quench of the insulator on the channel with PET-MAD, 10 runs (301 atoms): 1,082 to 2,079 s each on 16 vCPUs (AMD EPYC, Intel Xeon).", "r²SCAN relaxation of the stack in our DFT code, 10 runs (397 atoms): 174 to 667 s each on 16 vCPUs (AMD EPYC, Intel Xeon)."]}